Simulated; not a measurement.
{"formula": "Sc2Co3Ir", "space_group": "R-3m", "property": "surface energy and work function", "of": {"face": "(0 0 0 1)", "terminations": ["half a plane of Sc, with Ir at 0.64 Å beneath it as cut", "half a plane of Sc, with 3 Co at 1.55 Å beneath it as cut"]}, "method": {"name": "r²SCAN on a slab", "program": "dft", "known_error": "In our r²SCAN tests on four faces of Fe and Ni, work functions were 0.25 to 1.0 eV too low, and Fe's mean surface energy matched measurement; other magnets' are untested."}, "notes": ["The slab was started in the crystal's magnetic order, and no other was tried at the face.", "The surface stress is rough: in our test on one face of a metal, it went from 0.8 to 1.9 N/m with the mesh and the thickness.", "The moments are sizes, for each element's outermost atoms, however deep those lie. Each is within a sphere whose radius is about 0.4 of its atom's shortest bond, so a change in that bond at the face changes the value by that alone.", "The cut leaves half of one plane on each side, and a face that ends in a whole plane can have very different values.", "The cut breaks 37.6 Sc–Co (2.85 to 3.14 Å), 15.1 Co–Ir (2.59 Å), 10.0 Sc–Sc (3.05 to 3.09 Å) and 7.5 Sc–Ir (2.84 Å) bonds per nm², for the two new faces together.", "The slab's two sides differ, so its energy and stress are their means, and any pair of numbers is in the order of the terminations.", "The slab is bare and stoichiometric. A learned potential (PET-OMat) chose its cut and starting positions, from which r²SCAN relaxed it, with its middle held. A reconstruction may have been missed, and no other thickness was tried.", "The values leave out spin–orbit coupling.", "The remaining notes are on the crystal's structure and ground state.", "r²SCAN puts the magnetic metals Cr, Fe and Co too low in energy beside many of their compounds, so one that has been made can seem unstable, most of all where that element is among its competing phases.", "r²SCAN can give a metal moments that are too large, or that the real one lacks, and can choose the wrong order."], "structure": {"cell": {"a": 4.797, "c": 13.105}, "sites": [["Sc", "6c", 0, 0, 0.382], ["Co", "9d", 0.5, 0, 0.5], ["Ir", "3a", 0, 0, 0]], "relaxed_in": "r²SCAN", "starting_structure": "a calculated one from the Alexandria database", "slab": {"atoms": 36, "thickness_A": 13.1, "surface_cell": {"a": 4.8, "b": 8.31, "gamma": 90.0}}}, "values": {"mean_surface_energy_J_per_m2": 2.31, "work_function_eV": [3.85, 3.32], "mean_tensile_surface_stress_averaged_over_directions_N_per_m": 2.3, "outer_atoms_move_out_from_slab_middle_A": [{"Sc": -0.11}, {"Sc": -0.18}], "moment_within_spheres_of_topmost_atoms_μB": [{"Co": 1.74}, {"Co": 1.75}], "their_moment_within_spheres_in_the_crystal_μB": [{"Co": 1.74}, {"Co": 1.74}]}, "ground_state": {"method": "r²SCAN", "program": "dft", "energy_above_hull_meV_per_atom": 18, "magnetic_order": "ferromagnetic"}, "notes_on_the_results": {"notes": ["Another cut of this face gives 2.35 J/m², as the mean of its two sides.", "Another cut of this face gives 2.29 J/m²."]}, "run_times": {"this_property": ["The learned potential PET-OMat, first guess at the structure, which DFT may not use (6 atoms): 8 s on 4 vCPUs (AMD EPYC).", "The learned potential PET-OMat, screening and relaxations of candidate slabs, 4 runs (at most 96 atoms): from 30 s (1 face) to 3.0 min (12 faces) on 16 vCPUs (AMD EPYC), summing to 4.6 min.", "r²SCAN relaxation in a fixed cell, 7 runs (spin-polarised, cell with vacuum): from 30 s (18 atoms, 64 k-points, 5 steps) to 8.1 min (36 atoms, 35 k-points, 9 steps) on 16 vCPUs, summing to 24 min.", "r²SCAN single point, 13 runs (spin-polarised): from 55 s (6 atoms, 2,508 k-points) to 5.4 min (36 atoms, 72 k-points, cell with vacuum) on 16 vCPUs, summing to 38 min.", "Together these used 18 vCPU-hours.", "These runs were for 7 cuts of its faces together."]}}